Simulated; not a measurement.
{"formula": "KHgTlTe", "space_group": "F-43m", "property": "band gap", "method": {"name": "HSE06, without phonons or spin–orbit coupling, but for the values that name the coupling", "program": "dft", "known_error": "In our tests on 56 compounds of Tl, Pb or Bi, HSE06 without spin–orbit coupling missed the measured gap by 0.5 eV on average, and was usually too wide."}, "notes": ["The change that spin–orbit coupling makes to the gap is from HSE06 made self-consistent with it.", "In our tests on 16 gaps under 4 eV, HSE06 with the coupling was 0.2 eV narrower than measured on average, and it can be 1 eV narrower in an ionic crystal."], "structure": {"cell": {"a": 8.055}, "sites": [["K", "4a", 0, 0, 0], ["Hg", "4c", 0.25, 0.25, 0.25], ["Tl", "4b", 0.5, 0.5, 0.5], ["Te", "4d", 0.75, 0.75, 0.75]], "relaxed_in": "r²SCAN+rVV10", "starting_structure": "a calculated one from the Alexandria database"}, "values": {"band_gap_eV": 1.64, "gap_type": "direct", "valence_top_at": "W", "conduction_bottom_at": "W", "least_direct_gap_eV": 1.64, "band_gap_with_spin_orbit_eV": 1.06, "least_direct_gap_with_spin_orbit_eV": 1.06}, "ground_state": {"method": "r²SCAN+rVV10", "program": "dft", "energy_above_hull_meV_per_atom": 33, "band_gap_eV": 1.45, "band_gap_with_spin_orbit_eV": 0.92, "magnetic_order": "none"}, "run_times": {"this_property": ["HSE06 single point with band energies, 2 runs (4 atoms): 5 s (3×3×3 k-mesh, bands at 1 k-point) and 14 s (5×5×5 k-mesh, bands at 5 k-points) on 16 vCPUs (Intel Xeon).", "HSE06+SOC single point with band energies (4 atoms, 3×3×3 k-mesh, bands at 1 k-point): 37 s on 16 vCPUs (Intel Xeon).", "Together these used 15 vCPU-minutes."]}}